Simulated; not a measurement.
{"material": "amorphous Co₅₁B₃₂Fe₁₇", "nominal_atomic_percent": {"B": 32.0, "Co": 51.0, "Fe": 17.0}, "how_its_cells_were_made": "The learned potential PET-OMat-S 1.0 cooled 4 melts of about 100 atoms (starting temperature 2500 to 2800 K) at 69 to 78 K/ps, with its pressure corrected to DFT's, to 45% of their starting temperature, and then to 300 K in a few ps. VASP, in r²SCAN at one k-point, with collinear spin from a ferromagnetic start, then relaxed each glass's atoms and volume at 0 K. So fast a quench leaves more disorder than a real glass has, and the composition may really crystallise or unmix.", "cell": "Number 4 of 4. One cell's values scatter about the glass's.", "atoms_in_the_cell": {"B": 32, "Co": 52, "Fe": 17}, "structure": {"method": "A learned potential's quench, relaxed in r²SCAN by VASP.", "cubic_cell_side_angstrom": 9.756, "positions_angstrom": {"B": [[0.44, 1.55, 5.12], [7.23, 0.6, 0.13], [7.12, 0.84, 6.97], [1.53, 4.9, 0.25], [6.73, 7.07, 7.77], [9.23, 7.98, 9.49], [7.65, 8.54, 0.58], [3.51, 7.28, 9.65], [5.93, 3.65, 0.45], [6.64, 5.38, 2.5], [3.78, 4.38, 2.85], [5.42, 8.87, 1.62], [1.51, 4.71, 5.55], [3.74, 7.26, 4.4], [0.93, 1.68, 0.2], [3.94, 3.36, 6.26], [1.33, 7.17, 2.35], [0.5, 1.25, 6.96], [0.63, 2.62, 8.15], [5.2, 0.69, 6.36], [9.48, 5.43, 9.73], [3.74, 1.42, 9.07], [3.29, 7.49, 6.18], [3.75, 2.57, 2.78], [9.21, 3.44, 2.25], [6.6, 2.8, 4.53], [6.7, 8.07, 5.17], [7.91, 5.83, 7.52], [6.41, 1.69, 3.01], [5.01, 4.62, 6.99], [2.24, 8.57, 9.23], [0.14, 8.33, 5.29]], "Co": [[8.68, 4.08, 8.07], [6.31, 4.94, 8.49], [5.77, 3.54, 2.59], [4.66, 3.14, 8.47], [1.21, 7.01, 0.31], [0.45, 1.7, 2.12], [7.78, 8.96, 8.35], [8.86, 1.37, 8.39], [6.03, 8.7, 6.81], [1.87, 0.68, 8.58], [2.8, 1.51, 1.26], [2.31, 7.03, 7.92], [3.47, 5.16, 8.9], [9.64, 6.52, 8.07], [6.99, 4.73, 6.13], [7.77, 2.23, 1.41], [8.12, 8.47, 3.94], [1.99, 8.21, 4.07], [7.1, 9.75, 2.2], [2.89, 5.78, 1.49], [8.4, 1.71, 3.81], [1.58, 2.81, 6.34], [6.74, 7.28, 1.91], [0.27, 5.35, 1.98], [9.64, 6.66, 3.95], [7.68, 4.62, 1.0], [1.62, 9.24, 1.58], [5.16, 4.35, 4.83], [0.05, 3.43, 0.3], [8.82, 0.18, 5.99], [7.0, 2.63, 8.83], [2.88, 3.57, 4.45], [1.21, 6.77, 5.95], [5.22, 6.73, 5.55], [9.17, 7.86, 1.81], [4.68, 6.75, 7.79], [5.41, 1.63, 0.84], [7.74, 6.65, 9.51], [2.27, 1.27, 3.81], [4.56, 0.52, 2.77], [4.65, 1.97, 4.59], [3.87, 9.36, 0.36], [3.26, 5.34, 6.23], [1.72, 9.74, 5.98], [3.99, 3.64, 0.98], [7.17, 6.29, 4.22], [8.25, 7.41, 6.25], [3.54, 1.56, 6.93], [5.54, 8.25, 3.63], [4.84, 6.01, 3.15], [5.94, 2.54, 6.53], [3.69, 9.0, 7.59]], "Fe": [[3.53, 7.89, 2.27], [9.26, 0.16, 0.62], [5.68, 8.09, 9.41], [0.45, 8.74, 7.77], [3.95, 9.33, 5.08], [1.27, 4.72, 7.81], [5.25, 5.79, 0.69], [2.35, 3.03, 9.2], [2.25, 5.78, 3.79], [1.84, 3.57, 2.13], [0.26, 9.69, 3.62], [6.58, 0.5, 4.81], [5.58, 0.72, 8.42], [7.94, 4.19, 3.68], [0.45, 3.49, 4.17], [8.36, 2.63, 6.07], [9.25, 5.07, 5.85]]}}, "density": {"method": "The volume that VASP's r²SCAN gave after the learned potential's quench.", "known_error": "Against 31 measured amorphous metals it was 3% high on average, and its root-mean-square error in a change was 9%.", "g_per_cm3": 7.8}}